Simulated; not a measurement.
{"formula": "Li4PaHf3S8", "space_group": "R-3m", "property": "relaxed structure and formation energy", "method": {"name": "r²SCAN", "program": "dft", "known_error": "On compounds of Pa to Cm in our tests, with or without rVV10, it missed over 50 measured formation enthalpies by 0.07 to 0.08 eV per atom and 147 volumes by 2.2% on average. Its competing phases and elements may have used any of our builds. Put on one zero, their energies agreed within 0.13 meV per atom in nine of ten, but about one magnetic run in fifty ended in another state."}, "notes": ["A learned potential took the relaxation's first steps, and DFT finished it. No distortion of lower symmetry was looked for, except any that an order of spins or orbitals brings, so the crystal may be unstable against one.", "The values with spin–orbit coupling rest on a further run, with no atom moved and the spins started along c. All the others leave it out. With Pa to Cm we haven't tested the coupling's effect on the formation energy against measurement, and it can differ much between functionals and between programs.", "The hull is built from a list of measured and predicted phases of these elements, in the same method. Most of those were relaxed by a learned potential and then loosely by DFT, which in a few left the potential's cell as it was.", "In our tests the cohesive energies of 22 transition metals missed by 0.4 eV per atom on average, and a compound carries its elements' errors in proportion.", "In our tests the cohesive energies of Th to Cm missed by up to 1 eV per atom.", "The states at the Fermi level are averaged over about 0.1 eV.", "A label such as Li1 counts that element's sites, in the structure's order.", "Our list of phases has no other structure of this formula, so none was compared.", "Few compounds of Pa have been made, so a missing competing phase is likelier than usual.", "A partly filled 5f shell has several states in r²SCAN, and a calculation can end in one that is up to 0.1 eV per atom above the lowest, with another gap and another ranking of the magnetic orders. In our tests, r²SCAN's volumes for metals with moments on uranium, plutonium or americium ran from 6% too small to 15% too large.", "Protactinium has no stable isotope, so this crystal is radioactive.", "DFT can miss strong correlation in the 5f bands of protactinium, so the real states at the Fermi level may be quite different.", "r²SCAN can give a metal moments that are too large, or that the real one lacks, and can choose the wrong order."], "caution": "Some of these results are doubtful; see the notes after them.", "values": {"formation_energy_eV_per_atom": -1.683, "energy_above_hull_meV_per_atom": 50, "cohesive_energy_eV_per_atom": 5.15, "band_gap_eV": 0.0, "states_at_fermi_level_per_eV_per_atom": 0.29, "unenhanced_sommerfeld_coefficient_mJ_per_K2_per_mol_of_atoms": 0.68, "density_g_per_cm3": 6.05, "volume_Å3_per_atom": 18.03, "magnetic_order": "antiferromagnetic", "kind_of_order_is_decided_in_this_method": true, "net_moment_μB_per_formula_unit": 0.0, "formation_energy_with_spin_orbit_eV_per_atom": -1.682, "band_gap_with_spin_orbit_eV": 0.0, "states_at_fermi_level_with_spin_orbit_per_eV_per_atom": 0.3, "dimensions_of_bonding": 3, "is_polar": false, "nearest_neighbours_Å": {"Li–S": 2.54, "Hf–S": 2.59, "Pa–S": 2.71}, "neighbours": {"Li1": "6 S at 2.54 Å [LiS₆ octahedron, angles 86 to 94°]", "Li2": "6 S (4 at 2.65 and 2 at 2.66 Å) [LiS₆ octahedron, angles 86 to 94°]", "Pa": "6 S at 2.71 Å [PaS₆ octahedron]", "Hf": "6 S (2 at 2.59 and 4 at 2.60 Å) [HfS₆ octahedron, angles 84 to 96°]", "S1": "3 Hf at 2.59 Å and 3 Li at 2.66 Å", "S2": "3 Li (1 at 2.54 and 2 at 2.65 Å), 2 Hf at 2.60 Å and 1 Pa at 2.71 Å"}, "shortest_distances_of_other_pairs_Å": {"Li–Li": 3.63, "Pa–Hf": 3.63, "Hf–Hf": 3.63, "Li–Pa": 3.79, "Li–Hf": 3.79}, "lowest_mixture_of_other_formulas": [{"formula": "Li2HfS3", "space_group": "C2/m", "share_of_atoms": 0.562, "formation_energy_eV_per_atom": -1.739, "structure_is_from": "Alexandria"}, {"formula": "HfS", "space_group": "P-6m2", "share_of_atoms": 0.188, "formation_energy_eV_per_atom": -1.689, "structure_is_from": "the Materials Project"}, {"formula": "Pa2S3", "space_group": "Pnma", "share_of_atoms": 0.156, "formation_energy_eV_per_atom": -1.901, "structure_is_by_analogy": true}, {"formula": "Li2S", "space_group": "Fm-3m", "share_of_atoms": 0.094, "formation_energy_eV_per_atom": -1.511, "structure_is_from": "the Materials Project"}], "energy_above_that_mixture_meV_per_atom": 50}, "structure": {"cell": {"a": 7.264, "c": 18.937}, "sites": [["Li", "3a", 0, 0, 0], ["Li", "9e", 0.5, 0, 0], ["Pa", "3b", 0, 0, 0.5], ["Hf", "9d", 0.5, 0, 0.5], ["S", "6c", 0, 0, 0.2469], ["S", "18h", 0.1596, 0.8404, 0.0823]], "relaxed_in": "r²SCAN", "before_relaxation": {"source": "a calculated one from the Alexandria database", "space_group": "R-3m", "cell": {"a": 7.247, "c": 19.001}, "sites": [["Li", "3a", 0, 0, 0], ["Li", "9e", 0.5, 0, 0], ["Pa", "3b", 0, 0, 0.5], ["Hf", "9d", 0.5, 0, 0.5], ["S", "6c", 0, 0, 0.2474], ["S", "18h", 0.16, 0.84, 0.082]]}}, "notes_on_the_results": {"notes": ["Through its 6 S, Li1 shares edges with 6 Li and 6 Hf, and corners with 6 Pa. Through its 6 S, Li2 shares edges with 6 Li, 2 Pa and 4 Hf, and corners with 6 Hf. Through its 6 S, Pa shares edges with 6 Li and 6 Hf, and corners with 6 Li. Through its 6 S, Hf shares edges with 6 Li, 2 Pa and 4 Hf, and corners with 6 Li.", "The formation energy is relative to bcc Li, tetragonal Pa, hcp Hf and orthorhombic S₈.", "The moments on protactinium are the spins alone, without the orbital moment, which opposes the spin and is usually as large or larger. The real moments on protactinium, and their order, may be quite different, and in many such metals they vanish."]}, "run_times": {"relaxation_and_ground_state": ["The learned potential PET-MAD, first guess at the structure, which DFT may not use (16 atoms): 14 s on 4 vCPUs (AMD EPYC).", "r²SCAN single point, 8 runs: from 18 s (16 atoms, 5×5×5 k-mesh, light settings) to 41 s (32 atoms, 25 k-points, spin-polarised, light settings) on 4 vCPUs (Intel Xeon), summing to 3.9 min.", "r²SCAN single point, 6 runs (spin-polarised): from 12 s (32 atoms, 25 k-points, light settings) to 84 s (32 atoms, 400 k-points) on 16 vCPUs, summing to 3.4 min.", "r²SCAN relaxation (16 atoms, 5×5×5 k-mesh, spin-polarised, 6 steps): 29 s on 16 vCPUs (Intel Xeon).", "r²SCAN single point, 2 runs (32 atoms, 64 k-points, spin-polarised, light settings): 34 to 46 s each on 16 vCPUs.", "r²SCAN single point with band energies (32 atoms, 400 k-points, bands at 50 k-points, spin-polarised): 3.0 min on 16 vCPUs (AMD EPYC).", "r²SCAN single point with density of states (32 atoms, 32 k-points, 256-point k-mesh for the density of states, spin-polarised): 45 s on 16 vCPUs (Intel Xeon).", "r²SCAN+SOC single point with density of states (32 atoms, 32 k-points, 256-point k-mesh for the density of states): 2.1 min on 16 vCPUs (Intel Xeon).", "Together these used 3.2 vCPU-hours."]}}